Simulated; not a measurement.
{"formula": "CuGaSe2", "space_group": "I-42d", "property": "the thermal expansion, the Grüneisen parameter, and the volume and bulk modulus when warm", "method": {"name": "quasi-harmonic phonons, starting from the crystal as relaxed in r²SCAN", "program": "The DFT code; the learned potential PET-OMAD; the learned potential PET-MAD; the learned potential PET-OMat", "settings": {"functional": "PBEsol", "axes": false}, "run_in": "PBEsol", "by_quantity": ["bulk modulus: PBEsol, Reuss's bound at 300 K, on the crystal relaxed again in that", "Grüneisen parameter: PBEsol, quasi-harmonic to first order, at 300 K, on the crystal relaxed again in that", "heat capacity: PBEsol, quasi-harmonic to first order, at constant pressure, with the electrons' part, if any, at 300 K, on the crystal relaxed again in that", "linear thermal expansion: PBEsol, quasi-harmonic to first order, at 300 K, on the crystal relaxed again in that; a mean over directions", "mean linear thermal expansion: PBEsol, quasi-harmonic to first order, on the crystal relaxed again in that; a mean over directions"], "in_general": "Phonons at a few wavevectors are calculated with the crystal pulled and pushed, after relaxing it in the chosen functional. Grüneisen's relation gives the expansion, at the volume of 0 K. Further anharmonicity and magnetic disorder are left out. For 50 simple crystals at 300 K, PBEsol and r²SCAN were typically 5–10% off measurement, and one time in ten a quarter off (Adachi, 2009; Corruccini and Gniewek, 1961; others). The DFT code gives the forces and stresses. Our own scripts take the compliance and the phonons by finite differences, and sum over the modes. Learned potentials, on structures that they relaxed, usually guide the choice of wavevectors and swelling.", "caveats": ["Learned potentials only chose its wavevectors and screened its stability.", "This first-order formula was chosen here over the full quasi-harmonic one because it matched measured expansions better, and this crystal may have been among those compared."]}, "structure": {"cell": {"a": 5.608, "c": 11.097}, "sites": [["Cu", "4a", 0, 0, 0], ["Ga", "4b", 0, 0, 0.5], ["Se", "8d", 0.2464, 0.25, 0.125]], "relaxed_in": "r²SCAN", "starting_structure": "a measured one from the Crystallography Open Database"}, "values": {"mean_linear_thermal_expansion_at_300_K_by_PBEsol_in_10⁻⁶/K": 8.6, "mean_linear_thermal_expansion_from_300_to_1000_K_by_PBEsol_in_10⁻⁶/K": 9.1, "mean_Grüneisen_parameter_at_300_K_by_PBEsol": 0.98, "thermal_pressure_coefficient_at_300_K_by_PBEsol_in_MPa/K": 1.79, "Reuss_bulk_modulus_at_300_K_by_PBEsol_in_GPa": "68.2 (and 70.9 at 0 K without vibrations)", "heat_capacity_at_constant_pressure_at_300_K_by_PBEsol_in_J/(K·mol_of_atoms)": 23.8, "volume_at_300_K_with_vibrations_by_PBEsol_in_Å³_per_atom": "21.67 (and 21.47 without them)", "mean_linear_thermal_expansion_at_300_K_in_the_full_quasi-harmonic_approximation_by_PBEsol_in_10⁻⁶/K": 9.0, "share_of_the_positive_part_of_the_expansion_at_300_K_that_modes_with_a_negative_Grüneisen_parameter_cancel_by_PBEsol_in_%": 15}, "notes_on_the_results": {"notes": ["Thermal expansion, quasi-harmonic to first order, in the DFT code with PBEsol, after relaxing the crystal again in that method, to 21.47 Å³ per atom. The phonons are frozen waves at 3 special wavevectors, in supercells of up to 32 atoms, with the crystal pulled and pushed by up to 0.8%. As a check, another set that samples the zone more coarsely (3 special wavevectors, in supercells of up to 32 atoms) gives a mean coefficient of 8.4 × 10⁻⁶/K and a mean Grüneisen parameter of 0.97. Both sets were chosen by the learned potentials PET-OMAD and PET-MAD, which give 8.6 and 8.9 × 10⁻⁶/K for the mean coefficient, on structures that the potentials relaxed and DFT didn't.", "At 300 K the mean linear coefficient is 8.6 × 10⁻⁶/K. The mean coefficient is 4.3 at 100 K, 7.7 at 200 K, 8.9 at 400 K, 9.1 at 500 K, 9.2 at 700 K, 9.3 at 1000 K and 9.3 at 1300 K, and averages 9.1 from 300 to 1000 K. The modes and the stiffness are kept as at 0 K, so a real crystal's coefficient usually rises further when hot.", "At 300 K the coefficient is the mean Grüneisen parameter, 0.98, times the heat capacity, 1.82 J/(K cm³), over three times the bulk modulus, 69.6 GPa by Reuss's bound, all at the volume that zero-point motion gives at 0 K. The first two multiply to the thermal pressure coefficient, by which the pressure rises at fixed volume: 1.79 MPa/K. The full quasi-harmonic approximation, which lets the crystal soften as it swells and here, as a simplification, takes each frequency as a straight line in the strain, gives 9.0 × 10⁻⁶/K, which is no surer.", "The lowest third of the modes, at 68 cm⁻¹ on average and with 44% of their kinetic energy on Se, have a Grüneisen parameter of −0.46, and add −1.4 × 10⁻⁶/K to the mean coefficient. For the middle third (168 cm⁻¹, 54% on Se) those are 1.75 and 5.1, and for the highest (231 cm⁻¹, 52% on Se) 1.76 and 4.9. In the coarser set of wavevectors the parameters differ from these by up to 0.05, and the frequencies by up to 1%. Modes with a negative Grüneisen parameter cancel 15% of what the rest adds. In the coarser set that share is 17%.", "Zero-point motion changes the static crystal's volume by +0.45%, and warming to 300 K by a further +0.47%, which makes 21.67 Å³ per atom. That takes the bulk modulus from the static crystal's 70.9 GPa to 68.2. The heat capacity at 300 K is 23.6 J/(K·mol of atoms) at constant volume, and 23.8 at constant pressure.", "The calculated modes' frequencies follow, in cm⁻¹ at the volume of 0 K, with each one's Grüneisen parameter under an even pressure in brackets. At q = (1/4, 0, 1/4), which stands for 25.0% of the zone: 34 (−0.26), 42 (0.00), 65 (−1.13), 68 (−0.84), 69 (1.25), 77 (−0.57), 86 (−0.17), 89 (−0.37), 94 (−0.09), 151 (1.74), 159 (1.89), 167 (1.69), 185 (1.83), 188 (1.93), 191 (1.75), 201 (2.30), 203 (2.36), 205 (2.29), 230 (1.67), 234 (1.67), 236 (1.78), 242 (1.61), 244 (1.53), 252 (1.38). At q = (1/4, 0, 3/4), which stands for 25.0% of the zone: 47 (−0.49), 61 (−0.34), 64 (−0.87), 66 (−0.74), 72 (−0.75), 75 (−0.84), 80 (−0.43), 85 (−0.33), 106 (1.22), 140 (1.39), 152 (1.84), 165 (2.13), 186 (1.70), 193 (1.98), 196 (2.20), 201 (2.27), 202 (2.32), 205 (2.29), 230 (1.73), 234 (1.76), 237 (1.53), 245 (1.49), 247 (1.44), 251 (1.35). At q = (1/2, 1/4, 1/4), which stands for 50.0% of the zone: 54 (−1.13), 58 (−0.74), 60 (−0.84), 64 (−0.42), 68 (−0.28), 73 (−0.46), 79 (−0.09), 90 (−0.04), 126 (1.39), 143 (1.36), 153 (1.38), 156 (1.58), 187 (1.98), 190 (2.14), 195 (2.13), 201 (2.25), 202 (2.29), 206 (2.24), 231 (1.69), 234 (1.68), 236 (1.67), 242 (1.57), 244 (1.55), 250 (1.35). Here q is in the reciprocal axes of the conventional cell.", "In DFT the crystal is stable at the wavevectors that were calculated, near the volume that zero-point motion gives it, and hasn't been tested elsewhere. The electrons are smeared by 0.25 eV, which can hide an instability that comes from states near the Fermi level. The crystal is stable throughout the zone in the learned potentials PET-OMAD, PET-MAD and PET-OMat, on structures that the potentials relaxed and DFT didn't. Left out are defects, melting and other changes of phase, and any anharmonicity beyond the modes' shift with strain."]}, "run_times": {"this_calculation": ["PBEsol single point, 13 runs (8 atoms): from 5 s (75 k-points) to 22 s (600 k-points) on 4 vCPUs (Intel Xeon), summing to 3.7 min.", "PBEsol single point, 126 runs (32 atoms): from 28 s (36 k-points) to 3.0 min (50 k-points, 535 eV cutoff) on 16 vCPUs, summing to 2.2 h.", "PBEsol relaxation (8 atoms, 5×5×5 k-mesh, 5 steps): 23 s on 4 vCPUs (Intel Xeon).", "The learned potential PET-OMAD, relaxation, and quasi-harmonic phonons in supercells (8-atom unit cell): 72 s on 4 vCPUs (AMD EPYC).", "The learned potential PET-MAD, relaxation, and quasi-harmonic phonons in supercells (8-atom unit cell): 1.8 min on 4 vCPUs (AMD EPYC).", "The learned potential PET-OMat, relaxation, and quasi-harmonic phonons in supercells (8-atom unit cell): 71 s on 4 vCPUs (AMD EPYC).", "Together these used 36 vCPU-hours."]}}